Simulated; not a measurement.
{"series": "Selective deposition: each precursor, with no inhibitor, on two surfaces. The first is bare Mo(110), and the second is α-cristobalite SiO₂(101) with 4.9 OCH₃ per nm²", "what_changes": "the precursor", "about": "These values are gathered from the members' own records, and the series may have further members that aren't given here. A pair of members is compared in the methods that have both. The methods disagree on it if two put it in opposite orders, each by more than any stated margin, and it's otherwise too close to tell if one is within that margin. Signs are counted likewise. A percentage is null where the mean size is within the margin. Agreement between methods doesn't show that they're right.", "quantities": [{"quantity": "the precursor's binding energy on the first clean surface less that on the second, in eV, which is negative where the first binds it more strongly", "methods_and_checks": ["Plane-wave PAW DFT, on periodic slabs. Learned potentials quenched any glass and proposed the poses and paths, and r²SCAN+rVV10 refined the lowest, so it gives the structures, bond lengths and charges. The other functionals' energies are single points on those structures, with hybrids only where the slab has a gap. A lower pose or path may exist, and only a few sorts of first reaction were searched. This method's transition states missed our check against measurements: r²SCAN+rVV10 put 18 of 19, mostly of small molecules on silicon and metals, lower against the gas than experiments do, and was off by 0.38 eV on average (76% of their mean size, or 3.7 decades in a rate at 250 °C), and rev-vdW-DF2 by 0.30 eV (59%). A second check judged r²SCAN+rVV10's mean errors by pass marks that we fixed beforehand. Its measurements are mostly of small molecules, and its desorptions mostly of weakly bound ones, near 200 K. The 55 free-energy barriers to desorption from metals were 22% off, mostly too high, which passes, but is no better than guessing one value for all (rev-vdW-DF2 was 30% off, mostly too low, and misses). Without Au and Ag r²SCAN+rVV10's error is 32%, which would miss. The 31 on bare oxides and graphite were 18% off, which passes (rev-vdW-DF2 was 29% off, and misses). The 20 prefactors of desorption were 1.5 decades off, mostly too high, which only just passes, but is no better than guessing one value for all. The 16 free-energy barriers to a first reaction on metals were 26% off, mostly too low, which misses (rev-vdW-DF2 was 26% off, mostly too low, and misses). The 14 free-energy barriers to a layer's decomposition on metals were 51% off, mostly too high, which misses, and is no better than guessing one value for all (rev-vdW-DF2 was 50% off, and misses). The worst was four times too high, in a perfect layer that left its fragments no free site, and 3 more layers gave no value. The 10 chances that a precursor reacts at a collision were 4.2 decades off, too high in 8, which misses, and is no better than guessing one value for all (rev-vdW-DF2 was 4.0 decades off, too high in 8, and misses). About half of those references are our estimates from the dose that saturates a face, whereas the calculation is for its best site. The 12 chances that H₂ or CH₄ reacts at a collision with a metal were 1.6 decades off, too high in 12, which passes (rev-vdW-DF2 was 1.0 decades off, too high in 10, and passes). The 43 full layers' densities were 27% off, which misses. On metals the outcome was right for 42 of 43 molecules that react on heating, and 18 of 27 that leave whole, which misses. Another 5 of its slowest cases hadn't ended. No rate was checked for a precursor of Mo, Ru or Hf, on a native oxide, or for any precursor on a layer. These are calculated steps on ideal slabs, and no forecast of whether or where a film grows, even where the methods agree. A rule that we built on such steps called 22 of 50 published cases of selective deposition rightly (44%), where always saying “no selectivity” gets 25."], "members": [{"member": "Mo(CO)₆ [hexacarbonylmolybdenum]", "note": "Its binding on Mo(110) has these doubts. The bound molecule has a bond far longer than in the gas (Mo–C, by 22%), so it's only loosely called whole. Its binding on methoxylated cristobalite has these doubts. The search for poses also met a reacted state (Mo(CO)₆ → MoC₅O₅* + CO(CH₃)*, with what it took from the face in brackets) at about -0.9 eV in r²SCAN+rVV10, below the bound molecule and every product on the surface that is given. No path to it is given, so the molecule may be held more firmly than these values and rates suggest.", "r²SCAN+rVV10": -4.83, "rev-vdW-DF2": -4.39, "optB88-vdW": -3.86}, {"member": "MoCl₅ [molybdenum pentachloride]", "note": "Its binding on Mo(110) has these doubts. The search for poses also met a reacted state (MoCl₅ → MoCl₃* + Cl* + Cl*) at about -7.7 eV in r²SCAN+rVV10, below the bound molecule and every product on the surface that is given. No path to it is given, so the molecule may be held more firmly than these values and rates suggest. Its binding on methoxylated cristobalite has these doubts. D3's coefficients for Mo switch near these structures, by a step of about 0.08 eV for each such atom, so HSE06-D3(BJ)'s values are less sure.", "r²SCAN+rVV10": -5.96, "rev-vdW-DF2": -5.69, "optB88-vdW": -5.34}], "agreement": {"margin": 0.05, "all methods": {"on_each_member's_sign": {"agree": 2, "disagree": 0}, "on_each_pair's_order": {"agree": 1, "disagree": 0}}, "rev-vdW-DF2 against r²SCAN+rVV10": {"on_each_member's_sign": {"agree": 2, "disagree": 0}, "on_each_pair's_order": {"agree": 1, "disagree": 0}, "mean_difference": 0.355, "mean_absolute_difference_as_percent_of_the_mean_size": 6.6, "mean_absolute_difference_in_changes_between_members_as_percent_of_their_mean_size": 15.0}, "optB88-vdW against r²SCAN+rVV10": {"on_each_member's_sign": {"agree": 2, "disagree": 0}, "on_each_pair's_order": {"agree": 1, "disagree": 0}, "mean_difference": 0.795, "mean_absolute_difference_as_percent_of_the_mean_size": 14.7, "mean_absolute_difference_in_changes_between_members_as_percent_of_their_mean_size": 31.0}}}]}